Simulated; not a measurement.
{"formula": "SrLa2O4", "space_group": "Pnma", "property": "spin–orbit splittings at the band edges", "method": {"name": "r²SCAN with spin–orbit coupling", "program": "dft", "known_error": "In our tests on 11 semiconductors with no atom heavier than tellurium, r²SCAN's split-off energies were typically 5% under the measured ones (in Carrier and Wei, arXiv:cond-mat/0403409), while its gaps are usually too narrow, and its spin splittings have had only one test against measurement (Sakano et al., arXiv:1205.3005)."}, "notes": ["The bands, and so the gap, were made self-consistent with spin–orbit coupling, with no atom moved.", "The crystal has an inversion, which with time reversal keeps every level twofold, so no band's spins are split.", "Coordinates of k are in the reciprocal axes of the conventional cell.", "The remaining notes are on the crystal's structure and ground state.", "The gap in r²SCAN is typically 20 to 30% too narrow, by our tests."], "caution": "The crystal's structure or ground state is in some doubt; see the notes after the results.", "values": {"r²SCAN_gap_without_the_coupling_eV": 3.71, "r²SCAN_gap_with_the_coupling_eV": 3.67, "valence_top_at": "near k = (0, 0.44, 0.25)", "conduction_bottom_at": "Γ", "valence_spin_splitting_meV": 0, "valence_spin_splitting_coefficient_α_eV_Å": 0, "conduction_spin_splitting_meV": 0, "conduction_spin_splitting_coefficient_α_eV_Å": 0}, "structure": {"cell": {"a": 10.286, "b": 3.671, "c": 12.36}, "sites": [["Sr", "4c", 0.2572, 0.25, 0.1451], ["La", "4c", 0.063, 0.25, 0.8801], ["La", "4c", 0.1008, 0.25, 0.3923], ["O", "4c", 0.0173, 0.25, 0.2111], ["O", "4c", 0.0615, 0.25, 0.5855], ["O", "4c", 0.2722, 0.25, 0.805], ["O", "4c", 0.3513, 0.25, 0.5084]], "relaxed_in": "r²SCAN", "starting_structure": "a calculated one from the Alexandria database"}, "ground_state": {"method": "r²SCAN", "program": "dft", "energy_above_hull_meV_per_atom": 43, "magnetic_order": "none"}, "notes_on_the_results": {"notes": ["Without the coupling, neither edge is a threefold level that lies clear of the other bands, so no split-off energy is given.", "The remaining notes are on the crystal's structure and ground state.", "Learned potentials relaxed some other structures of this formula and put them higher, and DFT didn't calculate them, so one may still be lower."]}, "run_times": {"this_property": ["r²SCAN+SOC single point with band energies (28 atoms, 20 k-points, with a search for the band edges over many further k-points): 54 s on 16 vCPUs (AMD EPYC)."]}}